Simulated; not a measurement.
{"formula": "Na5AuP2", "space_group": "P6_3/mmc", "property": "refractive index and optical absorption", "method": {"name": "r²SCAN by independent particles, moved to HSE06's gap, without excitons, local fields, phonons or spin–orbit coupling", "program": "dft", "known_error": "In our tests on 54 crystals with direct gaps over 1.2 eV, it missed the refractive index measured below the gap by 3% on average, while Abbe numbers were about a quarter too high, and absorption near the edge was often only half the measured."}, "notes": ["If p, d or f levels of Au form a band edge, spin–orbit coupling mixes them, which can brighten a weak or forbidden transition, though not one that parity forbids.", "The onsets share the error of HSE06's gap. In our tests on 150 semiconductors to which it gave 1 to 4 eV, HSE06 missed the measured gap by 0.3 eV on average, and was up to about 1 eV too narrow in ionic ones."], "structure": {"cell": {"a": 4.98, "c": 17.349}, "sites": [["Na", "2c", "1/3", "2/3", 0.25], ["Na", "4e", 0, 0, 0.1374], ["Na", "4f", "1/3", "2/3", 0.051], ["Au", "2d", "1/3", "2/3", 0.75], ["P", "4f", "1/3", "2/3", 0.6139]], "relaxed_in": "r²SCAN", "starting_structure": "a calculated one, made by putting other elements into a structure from the Materials Project or the Crystallography Open Database and relaxing it with the learned potential PET-OMat"}, "values": {"refractive_index_at_long_wavelengths": 2.58, "electronic_permittivity": 6.64, "refractive_index_at_589_nm": 3.28, "refractive_index_at_589_nm_by_polarisation": {"across c": 2.64, "along c": 4.29}, "birefringence_at_long_wavelengths": 0.752, "birefringence_at_589_nm": 1.646, "abbe_number": null, "onset_of_direct_absorption_at_1_per_μm_eV": 1.74, "onset_above_band_gap_eV": 0.73, "onset_of_direct_absorption_at_10_per_μm_eV": 2.2, "direct_absorption_at_589_nm_per_μm": 4.9, "efficiency_of_an_ideal_solar_cell_0.5_μm_thick_by_direct_absorption_percent": 15.5}, "ground_state": {"method": "r²SCAN", "program": "dft", "energy_above_hull_meV_per_atom": 0, "magnetic_order": "none"}, "notes_on_the_results": {"notes": ["Every transition is moved up by 0.32 eV, which makes the least direct gap 1.22 eV, as in HSE06. The band gap in HSE06 is 1.00 eV, and without phonons nothing is absorbed between the two.", "The transition across r²SCAN's least direct gap, at M, is forbidden or nearly so: its Kane energy 2|p|²/m is under 0.01 eV. The first transition at that point whose mean Kane energy is 1 eV or more lies 0.94 eV higher.", "Direct absorption that is under 1 per μm, but can still matter in a thick piece, begins at the least direct gap of 1.22 eV.", "The polarisations' onsets lie close together: their spread, from where one reaches 1 per μm to where all do, is 0.05 eV.", "Up to 8 eV, the mean ε₂, smoothed by 0.1 eV, has peaks of 7.2 at 3.2 eV, 8.7 at 4.2 eV and 8.5 at 5.0 eV.", "Light of 589 nm lies above the direct gap, so the index there is the real part of a complex one, which we haven't tested and which can change fast with the wavelength. The mean index doesn't rise from 656 nm to 486, where it is 3.08 and 3.06, so it has no Abbe number.", "Sunlight (AM1.5G) offers 48.0 mA/cm² above the band gap of 1.00 eV, of which a film 500 nm thick on a mirror, with no reflection at its front, absorbs 24.2 by direct transitions. With only the radiative loss of a perfect absorber with that gap, a film's efficiency would be 15.5%.", "Spin–orbit coupling, which is left out, narrows the band gap by 0.06 eV, but hardly changes the least direct one.", "The remaining notes are on the crystal's structure and ground state.", "At its size, the gap in r²SCAN is typically 20 to 40% too narrow, by our tests, and can be under half the real one."]}, "run_times": {"this_property": ["HSE06 single point (16 atoms, 72 k-points): 35 s on 16 vCPUs (Intel Xeon).", "r²SCAN single point with independent-particle optics (16 atoms, 98 k-points, 144 bands, k·p interpolation between the k-points): 33 s on 4 vCPUs (AMD EPYC).", "r²SCAN single point with independent-particle optics (16 atoms, 98 k-points, 1 k-point for the optics, 24 empty bands): 9 s on 4 vCPUs (AMD EPYC).", "Together these used 12 vCPU-minutes."]}}